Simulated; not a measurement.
{"formula": "Rb2ZrF6", "space_group": "P-3m1", "property": "the electronic and static permittivities, Born charges and optical vibrations at Γ", "method": {"name": "the dielectric response, starting from the crystal as relaxed in PBEsol", "program": "our DFT code", "run_in": "PBEsol", "as_run": ["Our DFT code calculated the response to a field and the vibrations at Γ by perturbation theory in PBEsol, for the relaxed crystal."], "by_quantity": ["birefringence: PBEsol, of the electrons alone, at long wavelengths; in size", "refractive index: PBEsol, of the electrons alone, at long wavelengths"], "in_general": "Perturbation theory gives the electronic permittivity and, except in most magnets, the Born charges. Where it can't take the ground state's functional, another stands in. Harmonic vibrations give the ions' part. Against measurements, r²SCAN's electronic permittivity was typically 5% off (HSE06's 2%), at worst 31% high or 66% low, and the top frequency 3%. Across 120 crystals, r²SCAN's static permittivity was typically 4% off below 20, and 21% above. Our DFT code gives the electrons' response and force constants. A repeat uses VASP. Our own scripts take slopes where runs give only forces or Berry phases, impose symmetry and sum rules, find the modes, and apply Gonze and Lee's formulas."}, "notes": ["Our DFT code calculated the response to a field and the vibrations at Γ by perturbation theory in PBEsol, for the relaxed crystal."], "caution": "Some of these results are doubtful; see the notes after them.", "values": {"electronic_permittivity": 2.25, "static_permittivity": 9.9, "refractive_index": 1.499, "birefringence": 0.019, "lowest_optical_vibration_at_Γ_in_cm⁻¹": 11, "highest_vibration_at_Γ_without_the_longitudinal_shift_in_cm⁻¹": 569, "highest_vibration_at_Γ_with_the_longitudinal_shift_in_cm⁻¹": 573}, "structure": {"cell": {"a": 6.118, "c": 4.794}, "sites": [["Rb", "2d", "1/3", "2/3", 0.3055], ["Zr", "1a", 0, 0, 0], ["F", "6i", 0.1589, 0.8411, 0.7704]], "relaxed_in": "PBEsol", "starting_structure": "a measured one from the Crystallography Open Database"}, "notes_on_the_results": {"notes": ["Electronic permittivity ε∞, with the ions held: 2.27 in the plane of a and b and 2.21 along c, with a mean of 2.25. Well below the gap and above the vibrations, the mean gives a refractive index of 1.499, and the birefringence is 0.019, with the lower index for a field along c.", "Born charges in e, as means over directions: Rb +1.29, Zr +4.29, F −1.15 (principal values −1.87, −0.81 and −0.76).", "Static permittivity, with the ions free and the cell held: 9.95 in the plane of a and b and 9.67 along c, with a mean of 9.86. Of the 7.61 that the ions add to the mean, 4.26 comes from the vibration at 76 cm⁻¹ (kinetic energy 53% Rb, 36% F and 12% Zr) and 1.80 from that at 72 cm⁻¹ (54% Rb, 30% F and 16% Zr). The polar vibrations' mean frequency, weighted by what each adds and taken over inverse squares, is 82 cm⁻¹.", "Optical vibrations at Γ, without the longitudinal shift, in cm⁻¹: 11, 64, 68 (×2), 72*, 76* (×2), 76 (×2), 134* (×2), 138, 161*, 209* (×2), 223 (×2), 241, 456 (×2), 483*, 492* (×2), 569. Those marked * are infrared-active. The lowest one's kinetic energy is 100% F, and the highest one's 100% F. With the field that a long polar wave brings, the highest frequency in any direction is 573 cm⁻¹, and that vibration's kinetic energy is 68% F and 32% Zr.", "The lowest frequency is too near zero to tell whether the crystal would distort, since for such a vibration a real one under 20 cm⁻¹ can't be told from an imaginary one."], "on_the_method": {"caveats": ["The lowest frequency is too near zero to tell whether the crystal would distort, since for such a vibration a real one under 20 cm⁻¹ can't be told from an imaginary one."]}}, "run_times": {"this_calculation": ["Our DFT code, PBEsol DFPT Γ-point phonons, permittivity and Born charges with their ground state (9 atoms, 80 k-points): 49 s on 4 vCPUs (AMD EPYC)."]}}